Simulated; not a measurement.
{"formula": "C16H12F4N2", "space_group": "P2_1/c", "property": "refractive index and optical absorption", "method": {"name": "r²SCAN+rVV10 by independent particles, moved to HSE06's gap, without excitons, local fields, phonons or spin–orbit coupling", "program": "dft", "known_error": "In our tests on three crystals of molecules or rare-gas atoms the refractive index was 6 to 9% too high, partly because their relaxed cells are denser than the measured ones."}, "notes": ["Local fields, which are strong in a molecule or a molecular ion, would lower the index most along its bonds, and can halve the birefringence.", "The onsets rest on HSE06's gap, which is too narrow in such crystals, and leave out excitons, which lower a real edge and so take back much of that error, or reverse it. In our two tests, that gap lay 0.3 and 0.4 eV above the measured edge of absorption.", "Coordinates of k are in the reciprocal axes of the conventional cell.", "The remaining notes are on the crystal's structure and ground state.", "In a crystal of molecules, the gap in r²SCAN+rVV10 was typically 35 to 45% narrower than by G₀W₀ in our tests."], "values": {"refractive_index_at_long_wavelengths": 1.79, "electronic_permittivity": 3.2, "refractive_index_at_589_nm": 1.85, "refractive_index_at_589_nm_by_polarisation": {"at 17° from a": 1.53, "along b": 1.85, "at 11° from c": 2.12}, "birefringence_at_long_wavelengths": 0.506, "birefringence_at_589_nm": 0.593, "abbe_number": 17, "onset_of_direct_absorption_at_1_per_μm_eV": 4.24, "onset_above_band_gap_eV": 0.01, "onset_of_direct_absorption_at_10_per_μm_eV": 4.24, "direct_absorption_at_589_nm_per_μm": 0, "efficiency_of_an_ideal_solar_cell_0.5_μm_thick_by_direct_absorption_percent": 0.0}, "structure": {"cell": {"a": 7.047, "b": 10.424, "c": 10.005, "beta": 118.28}, "sites": [["C", "4e", 0.1096, 0.0237, 0.0609], ["C", "4e", 0.1947, 0.0422, 0.3133], ["C", "4e", 0.2232, 0.6235, 0.0094], ["C", "4e", 0.2429, 0.0014, 0.4656], ["C", "4e", 0.2613, 0.6556, 0.154], ["C", "4e", 0.3088, 0.0928, 0.5815], ["C", "4e", 0.3224, 0.559, 0.2623], ["C", "4e", 0.3464, 0.0669, 0.7272], ["H", "4e", 0.1112, 0.1287, 0.0646], ["H", "4e", 0.189, 0.1465, 0.297], ["H", "4e", 0.2316, 0.5072, 0.5293], ["H", "4e", 0.2384, 0.7539, 0.1799], ["H", "4e", 0.3521, 0.5834, 0.3758], ["H", "4e", 0.3962, 0.1435, 0.8102], ["N", "4e", 0.1597, 0.5344, 0.705], ["F", "4e", 0.1608, 0.7178, 0.9056], ["F", "4e", 0.3402, 0.2136, 0.5481]], "relaxed_in": "r²SCAN+rVV10", "starting_structure": "a measured one from the Crystallography Open Database"}, "ground_state": {"method": "r²SCAN+rVV10", "program": "dft", "energy_above_hull_meV_per_atom": 349, "magnetic_order": "none"}, "notes_on_the_results": {"notes": ["Every transition is moved up by 0.80 eV, which makes the least direct gap 4.24 eV, as in HSE06. That is also its band gap, to within 0.02 eV.", "The transition across r²SCAN+rVV10's least direct gap, at a point near k = (0.11, 0.02, −0.44), is allowed: its Kane energy 2|p|²/m is 1.03 eV, as a mean over polarisations. Several states lie at each end, and the Kane energy is summed over those at one end. Another strong transition lies only 0.05 eV higher, and isn't counted.", "The polarisations' onsets lie close together: their spread, from where one reaches 1 per μm to where all do, is 0.04 eV.", "Up to 11 eV, the mean ε₂, smoothed by 0.1 eV, has 6 peaks, of which the lowest in energy and the most prominent are 4.0 at 4.4 eV, 5.0 at 4.9 eV, 4.5 at 6.2 eV and 1.4 at 7.1 eV.", "The remaining notes are on the crystal's structure and ground state.", "Its volume ends 6% smaller than in the measured structure from which it began. The calculation leaves out thermal and zero-point expansion."]}, "run_times": {"this_property": ["HSE06 single point with band energies (68 atoms, 12 k-points, bands at 9 k-points): 50 s on 32 vCPUs (Intel Xeon).", "r²SCAN+rVV10 single point with independent-particle optics (68 atoms, 24 k-points, 274 bands, k·p interpolation between the k-points): 30 s on 16 vCPUs (AMD EPYC).", "r²SCAN+rVV10 single point with independent-particle optics (68 atoms, 24 k-points, 1 k-point for the optics, 94 empty bands): 20 s on 16 vCPUs (AMD EPYC).", "Together these used 40 vCPU-minutes."]}}